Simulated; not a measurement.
{"formula": "MnFeGe", "space_group": "P-62m", "property": "plasma frequency and Fermi velocity", "method": {"name": "r²SCAN", "program": "The DFT code and BoltzTraP2 26.3.1", "known_error": "In our tests on 28 metals, its plasma frequencies missed the measured ones by 13% in the median and were mostly too high, most of all in the magnets Fe and FeSn, at 1.7 and 2.6 times the measured."}, "notes": ["BoltzTraP2 interpolated the bands from 360 irreducible k-points. The sums over the Fermi surface are at 300 K, without spin–orbit coupling. The plasma frequency is Drude's, unscreened. All electrons are taken to have one mean free path λ, which isn't calculated. Correlations that make electrons heavier are left out.", "These are the figures of the magnetic order that is given, and can change much with that order.", "The remaining notes are on the crystal's structure and ground state.", "r²SCAN puts the magnetic metals Cr, Fe and Co too low in energy beside many of their compounds, so one that has been made can seem unstable, most of all where that element is among its competing phases.", "r²SCAN can give a metal moments that are too large, or that the real one lacks, and can choose the wrong order.", "r²SCAN's large moments on Mn made several metals' volumes over 5% too large in our tests."], "caution": "The crystal's structure or ground state is in some doubt; see the notes after the results.", "structure": {"cell": {"a": 6.561, "c": 3.167}, "sites": [["Mn", "3f", 0.388, 0, 0], ["Fe", "3g", 0.73, 0, 0.5], ["Ge", "1a", 0, 0, 0], ["Ge", "2d", "1/3", "2/3", 0.5]], "relaxed_in": "r²SCAN", "starting_structure": "a calculated one from the Alexandria database"}, "values": {"plasma_frequency_eV": 3.12, "rms_fermi_velocity_1e5_m_per_s": 2.88, "resistivity_times_mean_free_path_1e-16_ohm_m2": 21.4, "lowest_plasma_frequency_eV": 2.89, "highest_plasma_frequency_eV": 3.53, "resistivity_times_mean_free_path_along_best_axis_1e-16_ohm_m2": 14.7, "resistivity_times_mean_free_path_along_worst_axis_1e-16_ohm_m2": 27.7, "spin_polarisation_of_current_percent": 73}, "ground_state": {"method": "r²SCAN", "program": "dft", "energy_above_hull_meV_per_atom": 31, "magnetic_order": "ferromagnetic"}, "notes_on_the_results": {"notes": ["The plasma frequency is 2.89 eV in the ab plane and 3.53 along c, with a root mean square of 3.12.", "The resistivity times λ is 27.7 × 10⁻¹⁶ Ω m² in the ab plane and 14.7 along c, with a harmonic mean of 21.4.", "The mean plasma frequency is 2.90 eV for the majority spin and 1.14 eV for the minority spin, which add in squares. In these sums the two spins have 0.10 and 0.49 states per eV and atom, with root-mean-square velocities of 6.50 and 1.15 × 10⁵ m/s. With one relaxation time, the current's spin polarisation is 73%, in favour of the majority spin.", "The remaining notes are on the crystal's structure and ground state.", "The crystal lies 31 meV per atom above another structure of this formula, one built by analogy with a form of MnNiGe, in space group Pnma."]}, "run_times": {"this_property": ["r²SCAN single point with band energies, 5 runs (9 atoms, 1,024 k-points, spin-polarised): from 23 s (bands at 64 k-points) to 48 s (bands at 320 k-points) on 16 vCPUs (AMD EPYC), summing to 3.3 min.", "BoltzTraP2, band interpolation and Boltzmann transport, 3 runs (9 atoms, 13 bands): from 17 s (154 irreducible k-points) to 26 s (360 irreducible k-points) on 4 vCPUs (AMD EPYC), summing to 65 s.", "Together these used 57 vCPU-minutes."]}}